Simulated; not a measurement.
{"formula": "Tl4NpS4", "space_group": "C2/m", "property": "Mössbauer parameters", "of": {"nucleus": "237Np"}, "method": {"name": "r²SCAN+rVV10", "program": "dft", "known_error": "In our tests its isomer shifts missed 6 measured ones by 6 mm/s on average, of a range of 92."}, "notes": ["The parameters are for atoms at rest. They are calculated with harder PAW data than usual. Velocities are for the γ ray of 59.54 keV. The coupling is eQVzz, for the ground level's tabulated quadrupole moment Q of +3886 mb (Stone, IAEA, INDC(NDS)-0833, 2021).", "The isomer shift is against NpAl₂, from the density at the nucleus by a straight line that is fitted to the measured shifts of 6 sites. So few sites, of which only one is in a metal, make the known error itself unsure. The one of Np(VI) was missed by 16 mm/s when it was left out of the fit. We haven't compared this nucleus's calculated couplings with measured ones.", "Spin–orbit coupling is left out, which can move the gradients at and beside Tl and Np. In our tests it moved some heavy elements' by next to nothing, and Bi's in Bi₂Se₃ by over half.", "The gradients are those of the magnetic state, whose order, uneven filling of the orbitals or slight distortion can give a site a gradient or an asymmetry that the structure's symmetry forbids.", "The remaining notes are on the crystal's structure and ground state.", "A partly filled 5f shell has several states in r²SCAN, and a calculation can end in one that is up to 0.1 eV per atom above the lowest, with another gap and another ranking of the magnetic orders.", "The ground state's moments on neptunium are the spins alone, without the orbital moments that spin–orbit coupling brings. The real moments on neptunium, and their order, may be quite different, or they may vanish.", "r²SCAN puts the filled 5f levels of neptunium too high and the empty ones too low, so the real gap may be much wider than r²SCAN's.", "r²SCAN+rVV10 can choose the wrong magnetic order, or give one to a crystal that really has none."], "caution": "The crystal's structure or ground state is in some doubt; see the notes after the results.", "structure": {"cell": {"a": 13.829, "b": 4.074, "c": 10.367, "beta": 121.58}, "sites": [["Tl", "4i", 0.19, 0, 0.7629], ["Tl", "4i", 0.4181, 0, 0.6013], ["Np", "2a", 0, 0, 0], ["S", "4i", 0.1694, 0, 0.2889], ["S", "4i", 0.396, 0, 0.0574]], "relaxed_in": "r²SCAN+rVV10", "starting_structure": "a calculated one from the Alexandria database"}, "values": {"sites": {"Np": {"isomer_shift_mm_per_s": -3, "quadrupole_coupling_mm_per_s": null}}}, "ground_state": {"method": "r²SCAN+rVV10", "program": "dft", "energy_above_hull_meV_per_atom": 0, "magnetic_order": "ferromagnetic", "kind_of_order_is_decided_in_this_method": false}, "notes_on_the_results": {"notes": ["At Np the calculation gives a quadrupole coupling eQVzz of +21.63 mm/s, from Vzz = +11.1 at 85° to its shortest bond (to S) and η = 0.53, with Vzz in 10²¹ V/m².", "No quadrupole coupling is given as a value, since the f shell may be partly filled, and this calculation can't be relied on for which of its orbitals are filled.", "No hyperfine field is given, since at Np it usually comes mostly from the 5f electrons' orbital moment, which needs spin–orbit coupling.", "The remaining notes are on the crystal's structure and ground state.", "The magnetic order is undecided, since the lowest states are too close to rank with confidence.", "The gap depends on the order: in r²SCAN+rVV10 and on the same k-points, another state, with opposed spins and no net moment, has a gap that is 0.05 eV wider."]}, "run_times": {"this_property": ["r²SCAN+rVV10 single point with electric field gradients (9 atoms, 192 k-points, spin-polarised, 800 eV cutoff): 2.7 min on 16 vCPUs (Intel Xeon)."]}}